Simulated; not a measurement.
{"formula": "Ca2ScNbO6", "space_group": "C2/m", "property": "band gap under pressure", "method": {"name": "r²SCAN, from cells of slightly less and more volume with the shape and atoms relaxed, at 0 K", "program": "dft", "known_error": "In our tests of r²SCAN on nine mostly stiff crystals without moments, the gap's dE/d ln V was on average 1.0 eV from the measured one and its dE/dP 7 meV per GPa, though a soft crystal's error per GPa can be many times that."}, "notes": ["The remaining notes are on the crystal's structure and ground state.", "In a wide-gap oxide of Ti, V, Nb, Ta, Mo or W, the gap in r²SCAN is typically 0 to 15% below the measured edge of absorption, by our tests."], "caution": "The crystal's structure or ground state is in some doubt; see the notes after the results.", "values": {"gap_slope_with_pressure_meV_per_GPa": 15.1, "gap_slope_with_log_volume_eV": -2.53, "least_direct_gap_slope_with_log_volume_eV": -1.83, "hydrostatic_bulk_modulus_GPa": 167}, "structure": {"cell": {"a": 9.614, "b": 5.618, "c": 5.579, "beta": 125.16}, "sites": [["Ca", "4i", 0.2494, 0, 0.7284], ["Sc", "2a", 0, 0, 0], ["Nb", "2d", 0, 0.5, 0.5], ["O", "4i", 0.2585, 0, 0.1526], ["O", "8j", 0.0588, 0.2546, 0.316]], "relaxed_in": "r²SCAN", "starting_structure": "a calculated one from the Alexandria database"}, "ground_state": {"method": "r²SCAN", "program": "dft", "energy_above_hull_meV_per_atom": 23, "band_gap_eV": 3.63, "magnetic_order": "none"}, "notes_on_the_results": {"notes": ["With 2% less and more volume (steps of 0.02 in ln V), and the shape and atoms relaxed, the pressure changes by +3.49 and −3.20 GPa, which is a bulk modulus of 167 GPa. Each 1% of volume changes a by 0.33%, b by 0.37% and c by 0.25%, and the angles too.", "The r²SCAN gap changes by +50 meV when squeezed and by −51 meV when stretched, so dE/d ln V is −2.53 eV and dE/dP is 15.1 meV per GPa.", "The least direct gap changes by +36 meV when squeezed and by −37 meV when stretched, so its dE/d ln V is −1.83 eV and its dE/dP is 10.9 meV per GPa.", "The remaining notes are on the crystal's structure and ground state.", "The crystal lies 23 meV per atom above another structure of this formula, one from the Materials Project in space group P2_1/c."]}, "run_times": {"this_property": ["r²SCAN relaxation in a fixed cell, 7 runs (10 atoms, 300 k-points): from 7 s (2 steps) to 13 s (4 steps) on 16 vCPUs (AMD EPYC), summing to 73 s.", "r²SCAN single point with band energies, 3 runs (10 atoms, 4×4×4 k-mesh): from 11 s (bands at 66 k-points) to 11 s (bands at 73 k-points) on 4 vCPUs (AMD EPYC), summing to 33 s.", "Together these used 22 vCPU-minutes."]}}